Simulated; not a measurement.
{"subject": "Diffusion of one Ru adatom on one layer of pseudomorphic Zn on Cu(111)", "series": ["Adatoms on one layer of pseudomorphic Zn on Cu(111), in which the adatom changes", "Ru adatoms on Cu(111), with a pseudomorphic cap beneath them, in which the cap changes"], "substrate": "The cell has Cu₄₈Zn₁₆ and one adatom, in 10.07 × 10.07 Å at 60°, and is 21.7 Å high. It was cut from the fcc crystal (a = 3.561 Å in r²SCAN+rVV10), with close-packed rows along x, and its lowest 32 atoms are held. The added element's arrangement is a chosen model, begun on the sites that continue the metal's own stacking, and wasn't compared with others, such as mixed, clustered or misfitted ones. The clean slab was relaxed in each semilocal method, also from one random shake, which found nothing lower by over 0.02 eV. No other reconstruction was tried, whatever the real face does.", "method": {"r²SCAN+rVV10": "Plane-wave PAW in the DFT code, with a cutoff of 450 eV (the middle of a smooth one), 3 × 3 k-points centred on Γ, Gaussian smearing of 0.15 eV extrapolated to zero, and a dipole correction. Spin is collinear, with a free moment. Each site and saddle is converged to 0.03 eV/Å on DFT's own forces, and each saddle's DFT curvature along its path is negative or nearly zero, unless a doubt says otherwise. Forces had an SCF tolerance of 1e-6 eV an atom, which is looser than the default. Each energy had the default, and the program's search for lower electronic states.", "PBEsol": "Converged in the same way at its own lattice constant (+0.1%), with a cutoff of 420 eV. r²SCAN+rVV10's points didn't give its barriers, so it had a search of its own, from those paths.", "RPBE": "Converged in the same way at its own lattice constant (+3.2%), with a cutoff of 420 eV. r²SCAN+rVV10's points didn't give its barriers, so it had a search of its own, from those paths.", "search": "The learned potential PET-MAD-S v1.6.0 and then PET-OMAD-S v1.0.0, corrected to this case's 22 r²SCAN+rVV10 points, proposed the structures. From 6 unlike places it found 4 sites and traced 65 paths between sites, and 6 exchanges with one surface atom, of which DFT followed the lowest if it came within about 0.6 eV of the hops. Every energy here is DFT's, but which sites a saddle joins, and the stability of each point in other directions, rest on that corrected potential. An exchange that DFT didn't follow can still end far below the adatom's lowest site.", "left_out": "The energies have no zero-point or thermal part, and no spin–orbit coupling. The cell is neutral, and the surface has no defects but those named."}, "known_errors": ["No measurement on a strained, capped, alloyed or partly covered metal was compared. Against 87 measured barriers on flat faces, mostly of metals, r²SCAN+rVV10's median error is 26% (0.08 eV), more often too high than too low, which misses our mark of 20%. Between cases that share an adatom or a substrate and differ by over 0.1 eV, it has the right order in 169 of 186 pairs, with a mean error of 47% of the mean difference. The measurements have errors too, and those of different laboratories sometimes differ severalfold. On the 67 that all three have, the median errors are 25% in r²SCAN+rVV10, 26% in PBEsol and 19% in RPBE.", "Against 26 measured adsorption energies of metal atoms, nearly all on metals, r²SCAN+rVV10's median error is 26% (0.53 eV; always guessing the measured median gives 15%), and it binds too strongly in 21. That misses our mark of 10%.", "A harder search from other starts, begun on another potential, was made for 24 random cases of this sort. It changed none of 31 barriers by over 0.03 eV, and 2 more had a value in only one of the searches. Rearranged structures are only met by chance, and it met one over 0.1 eV below the usual search's lowest in 1 of those cases. In one its lowest site was 1.6 eV (20%) higher.", "In 15 random cases on flat metals, two more layers with a finer k-mesh and more vacuum changed barriers by a mean of 0.01 eV (2% of their mean size) and at most 0.03 eV, and adsorption energies by a mean of 0.04 eV (1% or less of their mean size) and at most 0.14 eV. In 1 case the larger cell gave no barrier. In one more the two cells' lowest sites were unlike structures, 2.8 eV apart.", "In 11 random cases on flat metals, a wider cell changed barriers by a mean of 0.01 eV (3% of their mean size) and at most 0.07 eV, and adsorption energies by a mean of 0.04 eV (1% of their mean size) and at most 0.11 eV. In one more the two cells' lowest sites were unlike structures, 1.1 eV apart."], "meanings": "An adsorption energy is from the clean slab and the free atom, and is negative where the atom binds. A barrier for hopping is the highest saddle on the lowest route that was found from the adatom's lowest site to a copy of it, less that site's energy. A structure counts as rearranged, and not as a site, if an atom of the slab has left its place, or if the adatom lies over 2 Å below where it would touch the slab from above (by covalent radii).", "doubts": ["Some of these results are doubtful; see the notes after them."], "energies_eV": {"barrier for hopping, in the easiest direction": {"r²SCAN+rVV10": 0.317, "PBEsol": 0.361, "RPBE": 0.416}, "adsorption energy": {"r²SCAN+rVV10": -3.888, "PBEsol": -4.874, "RPBE": -3.899}}, "not_found": ["The barrier for exchange with a surface atom isn't given in RPBE, as its path falls into a lower well on the way, on the corrected potential."], "agreement_between_methods": ["The barrier for hopping spans 0.099 eV among these 3 methods, or 27% of their mean size.", "The adsorption energy spans 0.986 eV among these 3 methods, or 23% of their mean size.", "They agree on the sign of each energy that more than one of them gives."], "rates_per_second": {"about": "At 25, 100, 250 and 400 °C, for crossing one copy of that saddle from the site that its barrier counts from, by transition-state theory with no tunnelling or recrossing. Every method takes r²SCAN+rVV10's prefactors, which treat the adatom alone, on a held slab, as a quantum harmonic oscillator. The prefactors haven't been checked against measurements, and an error of 0.1 eV in a barrier changes a rate 49-fold at 25 °C and 5.6-fold at 400 °C.", "hopping, in the easiest direction": {"prefactor": "3.3e12, 3.3e12, 3.3e12, 3.3e12 (from vibrations of 2.9, 3.2 and 5.9 THz at the site, and 3.0 and 5.4 THz across the saddle)", "r²SCAN+rVV10": "1.5e7, 1.7e8, 2.9e9, 1.4e10", "PBEsol": "2.6e6, 4.4e7, 1.1e9, 6.5e9", "RPBE": "3.1e5, 8.0e6, 3.2e8, 2.5e9", "fastest_over_slowest": "47, 22, 9, 5.5"}}, "routes_in_r²SCAN+rVV10": {"barrier for hopping, in the easiest direction": "Routes of this height span the whole plane. On the corrected potential one of them has 3 moves, of 0.1, 0.1 and 2.3 Å, and advances by (1.3, -2.2) Å. A move of under 0.3 Å is the surface's own rearrangement, such as a dimer's flip."}, "sites_and_saddles_in_r²SCAN+rVV10": {"lowest site": {"nearest_neighbours_A": "1 Zn at 2.28, 1 Zn at 2.63, 1 Zn at 2.66, 1 Zn at 2.67, 1 Zn at 2.72", "height_over_the_clean_slab's_outermost_atom_A": 1.64, "most_displaced_atom_of_the_slab": "Zn, by 0.84 Å", "adatom's_Bader_charge_e": -0.38, "adatom's_Hirshfeld_moment_muB": 1.05, "cell's_moment_muB": 0.59, "change_in_the_work_function_eV": -0.38, "atoms_around_the_adatom_A": "Ru 0.00 0.00 0.00; Zn 0.15 -0.34 -2.25; Zn -1.22 2.10 -1.01; Zn 2.52 -0.05 -0.84; Zn -1.23 -2.22 -0.81; Zn 1.29 -2.25 -0.80; Zn 1.23 2.00 -1.50; Zn -2.37 -0.07 -1.48; Cu 0.06 1.39 -3.92"}, "saddle of the hop": {"energy_over_the_lowest_site_eV": 0.317, "place": "0.2 Å from a bridge", "nearest_neighbours_A": "1 Zn at 2.41, 1 Zn at 2.42, 1 Zn at 2.55, 1 Zn at 2.60", "height_over_the_clean_slab's_outermost_atom_A": 1.74, "most_displaced_atom_of_the_slab": "Zn, by 0.65 Å", "adatom's_Bader_charge_e": -0.19, "adatom's_Hirshfeld_moment_muB": 1.86, "cell's_moment_muB": 1.05, "change_in_the_work_function_eV": -0.49, "adatom's_rough_share_of_the_motion_along_the_path": 0.58, "atoms_around_the_adatom_A": "Ru 0.00 0.00 0.00; Zn 1.29 -0.27 -2.02; Zn -1.37 -0.27 -1.98; Zn -0.05 1.95 -1.64; Zn -0.04 -2.35 -1.09; Zn 2.48 1.97 -1.68; Zn -2.58 1.97 -1.71; Zn 2.48 -2.43 -1.75; Zn -2.57 -2.43 -1.75; Cu -0.05 -0.94 -4.03; Zn 3.76 -0.23 -1.76"}, "other site 1": {"energy_over_the_lowest_site_eV": 0.008, "nearest_neighbours_A": "1 Zn at 2.28, 2 Zn at 2.68, 2 Zn at 2.71", "height_over_the_clean_slab's_outermost_atom_A": 1.64, "most_displaced_atom_of_the_slab": "Zn, by 0.82 Å", "adatom's_Bader_charge_e": -0.37, "adatom's_Hirshfeld_moment_muB": 1.1, "cell's_moment_muB": 0.64, "change_in_the_work_function_eV": -0.39, "atoms_around_the_adatom_A": "Ru 0.00 0.00 0.00; Zn -0.32 0.19 -2.25; Zn 1.17 2.21 -0.96; Zn -1.32 -2.11 -0.99; Zn -2.58 0.04 -0.81; Zn -1.33 2.22 -0.82; Zn 1.12 -2.07 -1.40; Zn 2.35 0.07 -1.43; Cu 1.19 -0.68 -3.90"}, "other site 2": {"energy_over_the_lowest_site_eV": 0.014, "place": "the site atop an atom", "nearest_neighbours_A": "1 Zn at 2.28, 1 Zn at 2.69, 3 Zn at 2.70, 2 Zn at 2.71", "height_over_the_clean_slab's_outermost_atom_A": 1.67, "most_displaced_atom_of_the_slab": "Zn, by 0.67 Å", "adatom's_Bader_charge_e": -0.39, "adatom's_Hirshfeld_moment_muB": 1.04, "cell's_moment_muB": 0.58, "change_in_the_work_function_eV": -0.39, "atoms_around_the_adatom_A": "Ru 0.00 0.00 0.00; Zn -0.05 -0.05 -2.28; Zn -2.50 -0.01 -1.00; Zn 1.23 -2.17 -1.03; Zn -1.26 -2.17 -0.99; Zn -1.25 2.14 -1.08; Zn 1.23 2.13 -1.13; Zn 2.46 -0.01 -1.12"}}, "in_the_other_searches": {"PBEsol": {"lowest site": {"nearest_neighbours_A": "1 Zn at 2.27, 1 Zn at 2.60, 1 Zn at 2.64, 1 Zn at 2.65, 1 Zn at 2.71", "size_of_the_adatom's_moment_muB": 0.0}, "saddle of the easiest hop": {"nearest_neighbours_A": "1 Zn at 2.37, 2 Zn at 2.42, 1 Zn at 2.76, 1 Zn at 2.77", "size_of_the_adatom's_moment_muB": 0.0}}, "RPBE": {"lowest site": {"nearest_neighbours_A": "1 Zn at 2.32, 6 Zn at 2.70", "size_of_the_adatom's_moment_muB": 0.0}, "saddle of the easiest hop": {"nearest_neighbours_A": "1 Zn at 2.42, 2 Zn at 2.49, 2 Zn at 2.72", "size_of_the_adatom's_moment_muB": 0.0}}}, "clean_surface": {"work_function_eV": {"r²SCAN+rVV10": 4.69, "PBEsol": 4.63, "RPBE": 4.29}, "top_layer's_d_band_centre_from_the_Fermi_level_eV": {"r²SCAN+rVV10": {"Zn": -7.65}}}, "free_atom": {"moment_muB": {"r²SCAN+rVV10": 4.0, "PBEsol": 4.0, "RPBE": 4.0}}, "notes_on_the_results": {"doubts": ["In RPBE another search's lowest site relaxed into a rearranged structure, 0.14 eV under its own. So its barriers are those of a metastable adatom.", "The search met a structure in which the atom has gone beneath the surface, or displaced or reacted with its atoms, and which is 0.27 eV lower in PBEsol and 0.14 eV lower in RPBE. So any barriers are those of a metastable adatom, and the barrier to that structure, which wasn't calculated, may be lower.", "The methods give the adatom unlike spins at its lowest site, with 1.0 μB in r²SCAN+rVV10, 0.0 μB in PBEsol and 0.0 μB in RPBE."]}, "run_times": ["r²SCAN+rVV10 relaxation of a bulk metal in the DFT code (1 atoms): 8 s on 8 vCPUs (AMD EPYC).", "r²SCAN+rVV10 relaxation of a clean slab (64 atoms): 287 s on 16 vCPUs (AMD EPYC).", "search for sites and paths on the learned potential PET-MAD-S v1.6.0 (65 atoms): 139 s on 8 vCPUs (AMD EPYC).", "r²SCAN+rVV10 single points that steer the search in the DFT code, 9 runs (65 atoms): 76 to 284 s each on 16 vCPUs (AMD EPYC, Intel Xeon).", "search for sites and paths on the learned potential PET-OMAD-S v1.0.0, corrected to the DFT points so far (65 atoms): 1,497 s on 8 vCPUs (Intel Xeon).", "search for sites and paths on the learned potential PET-OMAD-S v1.0.0, corrected to the DFT points so far, 19 runs (65 atoms): 340 to 1,887 s each on 16 vCPUs (AMD EPYC, Intel Xeon).", "r²SCAN+rVV10 points that settle a minimum, and its search for lower states, in the DFT code, 3 runs (65 atoms): 401 to 482 s each on 16 vCPUs (AMD EPYC, Intel Xeon 6975P-C).", "r²SCAN+rVV10 points that settle a saddle, and its search for lower states, in the DFT code (65 atoms): 1,122 s on 16 vCPUs (Intel Xeon).", "r²SCAN+rVV10 single point of a clean slab, with the search for lower states, in the DFT code (64 atoms): 370 s on 16 vCPUs (AMD EPYC).", "r²SCAN+rVV10 states of a free atom in the DFT code (1 atoms): 40 s on 8 vCPUs (AMD EPYC).", "r²SCAN+rVV10 single points for the adatom's vibrations in the DFT code, 2 runs (65 atoms): 453 to 1,023 s each on 16 vCPUs (AMD EPYC, Intel Xeon).", "PBEsol relaxation of a bulk metal in the DFT code (1 atoms): 7 s on 8 vCPUs (AMD EPYC).", "PBEsol relaxation of a clean slab, 2 runs (64 atoms): 15 to 143 s each on 16 vCPUs (AMD EPYC).", "PBEsol single point of a clean slab, with the search for lower states, in the DFT code (64 atoms): 170 s on 16 vCPUs (AMD EPYC).", "PBEsol states of a free atom in the DFT code (1 atoms): 14 s on 8 vCPUs (AMD EPYC).", "PBEsol points that settle a minimum, and its search for lower states, in the DFT code, 5 runs (65 atoms): 212 to 683 s each on 16 vCPUs (AMD EPYC, Intel Xeon).", "PBEsol points that settle a saddle, and its search for lower states, in the DFT code, 2 runs (65 atoms): 280 to 1,485 s each on 16 vCPUs (AMD EPYC, Intel Xeon).", "PBEsol single points that steer the search in the DFT code, 3 runs (65 atoms): 117 to 335 s each on 16 vCPUs (AMD EPYC, AMD EPYC 9755, Intel Xeon 6975P-C).", "PBEsol points that settle a minimum, and its search for lower states, in the DFT code (65 atoms): 25 s on one H100.", "RPBE relaxation of a bulk metal in the DFT code (1 atoms): 6 s on 8 vCPUs (AMD EPYC).", "RPBE relaxation of a clean slab, 2 runs (64 atoms): 15 to 155 s each on 16 vCPUs (AMD EPYC).", "RPBE single point of a clean slab, with the search for lower states, in the DFT code (64 atoms): 149 s on 16 vCPUs (AMD EPYC).", "RPBE states of a free atom in the DFT code (1 atoms): 16 s on 8 vCPUs (AMD EPYC).", "RPBE points that settle a minimum, and its search for lower states, in the DFT code, 4 runs (65 atoms): 361 to 812 s each on 16 vCPUs (AMD EPYC, Intel Xeon).", "RPBE points that settle a saddle, and its search for lower states, in the DFT code, 6 runs (65 atoms): 420 to 1,419 s each on 16 vCPUs (AMD EPYC, AMD EPYC 9755, Intel Xeon).", "RPBE single points that steer the search in the DFT code, 8 runs (65 atoms): 118 to 290 s each on 16 vCPUs (AMD EPYC, Intel Xeon, Intel Xeon Platinum 8375C).", "RPBE points that settle a minimum, and its search for lower states, in the DFT code (65 atoms): 61 s on one H100."]}